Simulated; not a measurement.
{"formula": "SrSnO3", "space_group": "I4/mcm", "property": "Seebeck coefficient against doping and temperature", "of": {"carriers": "electrons"}, "method": {"name": "Boltzmann equation at a constant relaxation time, on r²SCAN's bands with spin–orbit coupling", "program": "The DFT code and BoltzTraP2 26.3.1"}, "notes": ["BoltzTraP2 interpolated the bands from 148 k-points that symmetry leaves distinct, and misses further points near the edges by about 1 meV.", "Each mass is that of one parabolic band with as many electrons and the same conductivity or Seebeck coefficient.", "The values without an axis are for grains of all orientations side by side.", "While one sign of carrier conducts, the coefficient depends on how the relaxation time changes with energy, and not on its length. The second set of values has scattering in proportion to the density of states, which in doped crystals missed measurements by more, nearly always falling short, and sometimes had the wrong sign.", "The highest power factor is sought among the dopings of 10¹⁷ to 10²¹ per cm³ that give the coefficient the carriers' own sign, and leave the Fermi level within 0.5 eV of the gap.", "Doping only moves the Fermi level in the static crystal's bands, which is crude at 10²¹ per cm³. Phonon drag and polarons are left out, and whether the crystal can be so doped or so heated isn't calculated.", "The remaining notes are on the crystal's structure and ground state.", "A real form can lie above another if it is made at high pressure or temperature. DFT can also misrank two forms, as r²SCAN puts rutile above anatase, and hcp Co above bcc.", "The gap in r²SCAN is typically 20 to 30% too narrow, by our tests."], "caution": "Some of these results are doubtful; see the notes after them.", "structure": {"cell": {"a": 5.675, "c": 8.225}, "sites": [["Sr", "4b", 0, 0.5, 0.25], ["Sn", "4c", 0, 0, 0], ["O", "4a", 0, 0, 0.25], ["O", "8h", 0.1979, 0.6979, 0]], "relaxed_in": "r²SCAN", "starting_structure": "a calculated one from the Materials Project"}, "values": {"net_doping_per_cm3": [1e+18, 1e+19, 1e+20, 1e+21], "seebeck_coefficient_microvolt_per_K": {"300 K": [-341, -158, -44, null], "600 K": [-431, -238, -84, null], "900 K": [-485, -290, -119, null]}, "seebeck_coefficient_with_scattering_by_density_of_states_microvolt_per_K": {"300 K": [-293, -120, -26, null], "600 K": [-382, -193, -54, null], "900 K": [-434, -241, -80, null]}, "seebeck_coefficient_by_axis_microvolt_per_K": {"a": {"300 K": [-341, -158, -44, null], "600 K": [-431, -238, -84, null], "900 K": [-484, -289, -119, null]}, "c": {"300 K": [-342, -158, -44, null], "600 K": [-432, -239, -85, null], "900 K": [-485, -290, -119, null]}}, "conductivity_over_relaxation_time_1e18_per_ohm_m_s": {"300 K": [0.091, 0.9, 8.4, null], "600 K": [0.088, 0.88, 8.3, null], "900 K": [0.086, 0.86, 8.1, null]}, "conductivity_over_relaxation_time_by_axis_1e18_per_ohm_m_s": {"a": {"300 K": [0.087, 0.86, 8.0, null], "600 K": [0.084, 0.84, 7.9, null], "900 K": [0.082, 0.81, 7.7, null]}, "c": {"300 K": [0.099, 0.98, 9.2, null], "600 K": [0.096, 0.96, 9.1, null], "900 K": [0.094, 0.94, 9.0, null]}}, "fermi_level_above_the_conduction_band_bottom_eV": {"300 K": [-0.04, 0.04, 0.24, null], "600 K": [-0.13, 0.0, 0.23, null], "900 K": [-0.24, -0.05, 0.22, null]}, "conductivity_mass_in_electron_masses": {"300 K": [0.31, 0.31, 0.34, null], "600 K": [0.32, 0.32, 0.34, null], "900 K": [0.33, 0.33, 0.35, null]}, "seebeck_mass_in_electron_masses": {"300 K": [0.3, 0.31, 0.32, null], "600 K": [0.31, 0.31, 0.32, null], "900 K": [0.31, 0.31, 0.32, null]}, "highest_power_factor_over_relaxation_time_1e10_W_per_m_K2_s": {"300 K": 2.3, "600 K": 6.4, "900 K": 12}, "doping_at_that_power_factor_per_cm3": {"300 K": 1e+19, "600 K": 4e+19, "900 K": 8e+19}, "seebeck_coefficient_at_that_power_factor_microvolt_per_K": {"300 K": -134, "600 K": -134, "900 K": -133}, "gap_of_these_bands_eV": 2.56}, "ground_state": {"method": "r²SCAN", "program": "dft", "energy_above_hull_meV_per_atom": 7, "magnetic_order": "none"}, "notes_on_the_results": {"notes": ["The bands have a gap of 2.56 eV, against a gap of 2.55 eV without spin–orbit coupling.", "Within 0.3 eV of their bottom, the conduction bands have minima at Γ (one valley).", "A null Seebeck coefficient at one doping is where the Fermi level would lie over 0.5 eV beyond the gap, which wasn't calculated.", "The remaining notes are on the crystal's structure and ground state.", "The crystal lies 7 meV per atom above another structure of this formula, a measured one (COD 9014162) in space group Pnma."], "on_the_method": {"known_error": "In our only tests with gaps over 1 eV in r²SCAN, on three oxides and TiCoSb, whose gaps reach 2.2 eV, it fell short of all 14 measured coefficients, typically by a third."}}, "run_times": {"this_property": ["r²SCAN+SOC single point with band energies, 3 runs (10 atoms, 75 k-points): from 6 s (bands at 19 k-points) to 15 s (bands at 121 k-points) on 16 vCPUs (AMD EPYC), summing to 30 s.", "BoltzTraP2, band interpolation and Boltzmann transport (10 atoms, 12 bands, 148 irreducible k-points): 10 s on 4 vCPUs (Intel Xeon).", "BoltzTraP2, band interpolation and search for valleys (10 atoms, 12 bands, 148 irreducible k-points): 3 s on 4 vCPUs (Intel Xeon).", "Together these used 8.9 vCPU-minutes."]}}